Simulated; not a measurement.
{"material": "amorphous Si₀.₆Ca₀.₄O₁.₆ on GaN", "family": "amorphous insulators on GaN and silicon carbide", "design": {"channel": "GaN", "host": "Si", "guest": "Ca", "share": 0.4, "nitrogen": 0}, "what": "one periodic stack of amorphous Si₀.₆Ca₀.₄O₁.₆ and GaN(0001), with two interfaces", "formula": "Ca18Ga120H18N120O81Si27", "method": "Quenched from the melt with the learned potential PET-MAD, and partly relaxed in r²SCAN with the channel's inner planes held. The barriers use this stack's line-up, HSE06 edges for the channel, and dielectric-dependent PBE0 edges for the vibrating glass. The channel is two mirrored halves, whose backs are capped with hydrogen and face each other across a gap.", "check_against_measurements": {"summary": "Barriers for holes were compared with 18 photoemission values from three groups, mostly of simple oxides on GaN. A change of insulator within one group's values was 0.63 eV off, against 1.03 eV for predicting no change, but among the metal oxides alone it was hardly better than predicting no change. Barriers for electrons failed the same check (1.6 eV off, no better than no change), and oxynitrides, the interface's own dipole and the other properties are unchecked.", "properties": {"barrier for holes": {"bar": "missed, with an error in a change of 0.63 eV, where 0.5 was allowed and predicting no change gives 1.03", "least_change_taken_as_resolved": "0.65 eV"}}, "failed": {"barrier for electrons": "an error in a change of 1.63 eV, against a bar of 0.50 and 1.60 for predicting no change"}}, "known_limit": "Against 12 measured cases on GaN and SiC, ten of this method's conduction edges were within about 0.8 eV, as often high as low. MgO's was about 3 eV too low, and that of an oxide of Al and Ti 1.5 eV too high. So a change in the barrier for electrons between insulators was no better than predicting none.", "caveats": ["By our own rule, a cell is partly crystallised if its cations' strongest Bragg peak is over half a perfect crystal's. Glassy ones have 0.15 to 0.4 of it, and some lie between.", "The hybrid's gaps of these glasses can miss those of real films by about 2 eV either way. Silica's is 9.9 eV against a measured 8.9 (Afanas'ev and Stesmans, 2000), and MgO's barriers on GaN are 2.3 eV for holes and 0.1 for electrons, against a measured 1.2 and 2.8 (Supardan and colleagues, 2019)."], "against_photoemission": "This very pair wasn't compared. In the check's SiO₂ on GaN, the barrier for holes is within 0.1 eV of the median of 2 series of measurements (whose values span 1.2 eV). This design may miss by another amount.", "quench_ps": 13.8, "partly_crystallised": false, "strongest_bragg_peak_of_the_cations": 0.183, "barriers_ev": {"electrons": 2.918, "holes": 1.813}, "r2scan_gap_at_one_k_point_ev": 2.372, "largest_force_left_ev_angstrom": 0.063, "structure_from_learned_potential": {"lattice_angstrom": [[9.567, 5.524, 0.0], [-9.567, 5.524, 0.0], [0.0, 0.0, 47.877]], "sites_fractional": [["Ga", 0.9967, 0.4971, 0.5847], ["Ga", 0.168, 0.8312, 0.5853], ["Ga", 0.0004, 0.998, 0.5835], ["Ga", 0.1501, 0.3226, 0.5908], ["Ga", 0.3268, 0.663, 0.5789], ["Ga", 0.3295, 0.1666, 0.5883], ["Ga", 0.5059, 0.5, 0.5883], ["Ga", 0.6737, 0.8351, 0.5856], ["Ga", 0.4964, 0.9969, 0.5874], ["Ga", 0.6653, 0.3334, 0.585], ["Ga", 0.8399, 0.6679, 0.5881], ["Ga", 0.8253, 0.1673, 0.5851], ["N", 0.1629, 0.6625, 0.5697], ["N", 0.3331, 0.0022, 0.5733], ["N", 0.1658, 0.1701, 0.5735], ["N", 0.3284, 0.4926, 0.5772], ["N", 0.4998, 0.8281, 0.573], ["N", 0.4959, 0.3322, 0.573], ["N", 0.6699, 0.6661, 0.5734], ["N", 0.8325, 0.0033, 0.5718], ["N", 0.6596, 0.1641, 0.572], ["N", 0.832, 0.4993, 0.5723], ["N", 0.0026, 0.831, 0.5717], ["N", 0.9969, 0.3304, 0.5724], ["Ga", 0.1646, 0.6664, 0.53], ["Ga", 0.3335, 0.0011, 0.5325], ["Ga", 0.1674, 0.1678, 0.5325], ["Ga", 0.3325, 0.4962, 0.5324], ["Ga", 0.5019, 0.8348, 0.5314], ["Ga", 0.499, 0.3325, 0.5324], ["Ga", 0.6678, 0.6663, 0.5325], ["Ga", 0.8334, 0.001, 0.5315], ["Ga", 0.6659, 0.1667, 0.5317], ["Ga", 0.8331, 0.5004, 0.5319], ["Ga", 0.9999, 0.832, 0.5316], ["Ga", 0.0003, 0.3329, 0.532], ["N", 0.0, 0.5, 0.5184], ["N", 0.1667, 0.8333, 0.5184], ["N", 0.0, 0.0, 0.5184], ["N", 0.1667, 0.3333, 0.5184], ["N", 0.3333, 0.6667, 0.5184], ["N", 0.3333, 0.1667, 0.5184], ["N", 0.5, 0.5, 0.5184], ["N", 0.6667, 0.8333, 0.5184], ["N", 0.5, 0.0, 0.5184], ["N", 0.6667, 0.3333, 0.5184], ["N", 0.8333, 0.6667, 0.5184], ["N", 0.8333, 0.1667, 0.5184], ["Ga", 0.0, 0.5, 0.4775], ["Ga", 0.1667, 0.8333, 0.4775], ["Ga", 0.0, 0.0, 0.4775], ["Ga", 0.1667, 0.3333, 0.4775], ["Ga", 0.3333, 0.6667, 0.4775], ["Ga", 0.3333, 0.1667, 0.4775], ["Ga", 0.5, 0.5, 0.4775], ["Ga", 0.6667, 0.8333, 0.4775], ["Ga", 0.5, 0.0, 0.4775], ["Ga", 0.6667, 0.3333, 0.4775], ["Ga", 0.8333, 0.6667, 0.4775], ["Ga", 0.8333, 0.1667, 0.4775], ["N", 0.1667, 0.6667, 0.4642], ["N", 0.3333, 1.0, 0.4642], ["N", 0.1667, 0.1667, 0.4642], ["N", 0.3333, 0.5, 0.4642], ["N", 0.5, 0.8333, 0.4642], ["N", 0.5, 0.3333, 0.4642], ["N", 0.6667, 0.6667, 0.4642], ["N", 0.8333, 1.0, 0.4642], ["N", 0.6667, 0.1667, 0.4642], ["N", 0.8333, 0.5, 0.4642], ["N", 0.0, 0.8333, 0.4642], ["N", 1.0, 0.3333, 0.4642], ["Ga", 0.1667, 0.6667, 0.4233], ["Ga", 0.3333, 1.0, 0.4233], ["Ga", 0.1667, 0.1667, 0.4233], ["Ga", 0.3333, 0.5, 0.4233], ["Ga", 0.5, 0.8333, 0.4233], ["Ga", 0.5, 0.3333, 0.4233], ["Ga", 0.6667, 0.6667, 0.4233], ["Ga", 0.8333, 1.0, 0.4233], ["Ga", 0.6667, 0.1667, 0.4233], ["Ga", 0.8333, 0.5, 0.4233], ["Ga", 0.0, 0.8333, 0.4233], ["Ga", 1.0, 0.3333, 0.4233], ["N", 0.0, 0.5, 0.4099], ["N", 0.1667, 0.8333, 0.4099], ["N", 0.0, 0.0, 0.4099], ["N", 0.1667, 0.3333, 0.4099], ["N", 0.3333, 0.6667, 0.4099], ["N", 0.3333, 0.1667, 0.4099], ["N", 0.5, 0.5, 0.4099], ["N", 0.6667, 0.8333, 0.4099], ["N", 0.5, 0.0, 0.4099], ["N", 0.6667, 0.3333, 0.4099], ["N", 0.8333, 0.6667, 0.4099], ["N", 0.8333, 0.1667, 0.4099], ["Ga", 0.0, 0.5, 0.369], ["Ga", 0.1667, 0.8333, 0.369], ["Ga", 0.0, 0.0, 0.369], ["Ga", 0.1667, 0.3333, 0.369], ["Ga", 0.3333, 0.6667, 0.369], ["Ga", 0.3333, 0.1667, 0.369], ["Ga", 0.5, 0.5, 0.369], ["Ga", 0.6667, 0.8333, 0.369], ["Ga", 0.5, 0.0, 0.369], ["Ga", 0.6667, 0.3333, 0.369], ["Ga", 0.8333, 0.6667, 0.369], ["Ga", 0.8333, 0.1667, 0.369], ["N", 0.1667, 0.6667, 0.3557], ["N", 0.3333, 1.0, 0.3557], ["N", 0.1667, 0.1667, 0.3557], ["N", 0.3333, 0.5, 0.3557], ["N", 0.5, 0.8333, 0.3557], ["N", 0.5, 0.3333, 0.3557], ["N", 0.6667, 0.6667, 0.3557], ["N", 0.8333, 1.0, 0.3557], ["N", 0.6667, 0.1667, 0.3557], ["N", 0.8333, 0.5, 0.3557], ["N", 0.0, 0.8333, 0.3557], ["N", 1.0, 0.3333, 0.3557], ["H", 0.3333, 1.0, 0.3344], ["H", 0.1667, 0.1667, 0.3344], ["H", 0.3333, 0.5, 0.3344], ["H", 0.5, 0.8333, 0.3344], ["H", 0.6667, 0.6667, 0.3344], ["H", 0.6667, 0.1667, 0.3344], ["H", 0.8333, 0.5, 0.3344], ["H", 0.0, 0.8333, 0.3344], ["H", 1.0, 0.3333, 0.3344], ["Ga", 0.0045, 0.4999, 0.9986], ["Ga", 0.1724, 0.833, 0.0007], ["Ga", 0.008, 0.0037, 0.9971], ["Ga", 0.1684, 0.3365, 0.9972], ["Ga", 0.3372, 0.6674, 0.0001], ["Ga", 0.3427, 0.1682, 0.0007], ["Ga", 0.5002, 0.5016, 0.002], ["Ga", 0.6712, 0.8342, 0.0017], ["Ga", 0.5024, 0.9989, 0.0031], ["Ga", 0.6687, 0.3401, 0.9994], ["Ga", 0.8356, 0.6693, 0.0027], ["Ga", 0.8287, 0.1642, 0.0], ["N", 0.1678, 0.6643, 0.0135], ["N", 0.3358, 0.9994, 0.0147], ["N", 0.1743, 0.1725, 0.0115], ["N", 0.3318, 0.4996, 0.0132], ["N", 0.504, 0.8327, 0.0147], ["N", 0.5032, 0.337, 0.0142], ["N", 0.6679, 0.6668, 0.0156], ["N", 0.8398, 0.0027, 0.0128], ["N", 0.6656, 0.1712, 0.0136], ["N", 0.839, 0.5011, 0.0128], ["N", 0.0062, 0.8364, 0.0129], ["N", 0.9991, 0.3305, 0.0119], ["Ga", 0.1665, 0.6661, 0.0541], ["Ga", 0.3333, 0.9999, 0.055], ["Ga", 0.1675, 0.1679, 0.0531], ["Ga", 0.3325, 0.4995, 0.054], ["Ga", 0.5003, 0.8324, 0.0549], ["Ga", 0.5006, 0.3337, 0.0546], ["Ga", 0.6665, 0.6667, 0.0553], ["Ga", 0.835, 0.0005, 0.0538], ["Ga", 0.6669, 0.1678, 0.0544], ["Ga", 0.8344, 0.4996, 0.054], ["Ga", 0.0014, 0.8348, 0.0539], ["Ga", 0.0004, 0.3331, 0.0534], ["N", 0.0, 0.5, 0.0676], ["N", 0.1667, 0.8333, 0.0676], ["N", 0.0, 0.0, 0.0676], ["N", 0.1667, 0.3333, 0.0676], ["N", 0.3333, 0.6667, 0.0676], ["N", 0.3333, 0.1667, 0.0676], ["N", 0.5, 0.5, 0.0676], ["N", 0.6667, 0.8333, 0.0676], ["N", 0.5, 0.0, 0.0676], ["N", 0.6667, 0.3333, 0.0676], ["N", 0.8333, 0.6667, 0.0676], ["N", 0.8333, 0.1667, 0.0676], ["Ga", 0.0, 0.5, 0.1085], ["Ga", 0.1667, 0.8333, 0.1085], ["Ga", 0.0, 0.0, 0.1085], ["Ga", 0.1667, 0.3333, 0.1085], ["Ga", 0.3333, 0.6667, 0.1085], ["Ga", 0.3333, 0.1667, 0.1085], ["Ga", 0.5, 0.5, 0.1085], ["Ga", 0.6667, 0.8333, 0.1085], ["Ga", 0.5, 0.0, 0.1085], ["Ga", 0.6667, 0.3333, 0.1085], ["Ga", 0.8333, 0.6667, 0.1085], ["Ga", 0.8333, 0.1667, 0.1085], ["N", 0.1667, 0.6667, 0.1219], ["N", 0.3333, 1.0, 0.1219], ["N", 0.1667, 0.1667, 0.1219], ["N", 0.3333, 0.5, 0.1219], ["N", 0.5, 0.8333, 0.1219], ["N", 0.5, 0.3333, 0.1219], ["N", 0.6667, 0.6667, 0.1219], ["N", 0.8333, 1.0, 0.1219], ["N", 0.6667, 0.1667, 0.1219], ["N", 0.8333, 0.5, 0.1219], ["N", 0.0, 0.8333, 0.1219], ["N", 1.0, 0.3333, 0.1219], ["Ga", 0.1667, 0.6667, 0.1627], ["Ga", 0.3333, 1.0, 0.1627], ["Ga", 0.1667, 0.1667, 0.1627], ["Ga", 0.3333, 0.5, 0.1627], ["Ga", 0.5, 0.8333, 0.1627], ["Ga", 0.5, 0.3333, 0.1627], ["Ga", 0.6667, 0.6667, 0.1627], ["Ga", 0.8333, 1.0, 0.1627], ["Ga", 0.6667, 0.1667, 0.1627], ["Ga", 0.8333, 0.5, 0.1627], ["Ga", 0.0, 0.8333, 0.1627], ["Ga", 1.0, 0.3333, 0.1627], ["N", 0.0, 0.5, 0.1761], ["N", 0.1667, 0.8333, 0.1761], ["N", 0.0, 0.0, 0.1761], ["N", 0.1667, 0.3333, 0.1761], ["N", 0.3333, 0.6667, 0.1761], ["N", 0.3333, 0.1667, 0.1761], ["N", 0.5, 0.5, 0.1761], ["N", 0.6667, 0.8333, 0.1761], ["N", 0.5, 0.0, 0.1761], ["N", 0.6667, 0.3333, 0.1761], ["N", 0.8333, 0.6667, 0.1761], ["N", 0.8333, 0.1667, 0.1761], ["Ga", 0.0, 0.5, 0.217], ["Ga", 0.1667, 0.8333, 0.217], ["Ga", 0.0, 0.0, 0.217], ["Ga", 0.1667, 0.3333, 0.217], ["Ga", 0.3333, 0.6667, 0.217], ["Ga", 0.3333, 0.1667, 0.217], ["Ga", 0.5, 0.5, 0.217], ["Ga", 0.6667, 0.8333, 0.217], ["Ga", 0.5, 0.0, 0.217], ["Ga", 0.6667, 0.3333, 0.217], ["Ga", 0.8333, 0.6667, 0.217], ["Ga", 0.8333, 0.1667, 0.217], ["N", 0.1667, 0.6667, 0.2304], ["N", 0.3333, 1.0, 0.2304], ["N", 0.1667, 0.1667, 0.2304], ["N", 0.3333, 0.5, 0.2304], ["N", 0.5, 0.8333, 0.2304], ["N", 0.5, 0.3333, 0.2304], ["N", 0.6667, 0.6667, 0.2304], ["N", 0.8333, 1.0, 0.2304], ["N", 0.6667, 0.1667, 0.2304], ["N", 0.8333, 0.5, 0.2304], ["N", 0.0, 0.8333, 0.2304], ["N", 1.0, 0.3333, 0.2304], ["H", 0.3333, 1.0, 0.2517], ["H", 0.1667, 0.1667, 0.2517], ["H", 0.3333, 0.5, 0.2517], ["H", 0.5, 0.8333, 0.2517], ["H", 0.6667, 0.6667, 0.2517], ["H", 0.6667, 0.1667, 0.2517], ["H", 0.8333, 0.5, 0.2517], ["H", 0.0, 0.8333, 0.2517], ["H", 1.0, 0.3333, 0.2517], ["O", 0.2997, 0.6364, 0.8648], ["Si", 0.9386, 0.7768, 0.727], ["O", 0.4277, 0.8158, 0.8229], ["O", 0.1814, 0.6565, 0.764], ["Si", 0.8865, 0.683, 0.6601], ["Ca", 0.7669, 0.4696, 0.7128], ["Si", 0.3394, 0.6526, 0.8319], ["O", 0.1078, 0.693, 0.8828], ["Si", 0.1592, 0.5796, 0.8834], ["O", 0.8623, 0.8753, 0.7303], ["O", 0.3137, 0.1759, 0.626], ["Si", 0.8514, 0.2229, 0.7031], ["O", 0.6808, 0.9903, 0.9182], ["Si", 0.0253, 0.8879, 0.8218], ["O", 0.988, 0.9755, 0.6206], ["O", 0.8228, 0.9341, 0.8837], ["Si", 0.8548, 0.9188, 0.6403], ["Ca", 0.8028, 0.2512, 0.772], ["Ca", 0.6211, 0.6783, 0.7483], ["Si", 0.508, 0.502, 0.8402], ["O", 0.9136, 0.1323, 0.7181], ["O", 0.8053, 0.664, 0.9648], ["O", 0.3418, 0.6905, 0.9621], ["O", 0.3941, 0.1574, 0.9641], ["O", 0.4362, 0.977, 0.7267], ["O", 0.5933, 0.9317, 0.8661], ["O", 0.0431, 0.6856, 0.6622], ["O", 0.2204, 0.8465, 0.9629], ["Si", 0.8283, 0.9965, 0.7376], ["Ca", 0.5772, 0.1421, 0.6529], ["O", 0.9805, 0.7587, 0.8008], ["O", 0.8515, 0.8122, 0.6632], ["O", 0.5135, 0.9768, 0.6239], ["O", 0.7025, 0.0024, 0.8142], ["O", 0.3915, 0.5924, 0.7523], ["O", 0.6597, 0.3643, 0.961], ["O", 0.904, 0.6946, 0.6976], ["Ca", 0.4111, 0.1627, 0.8124], ["O", 0.9973, 0.8257, 0.8544], ["O", 0.5002, 0.5317, 0.8727], ["O", 0.9355, 0.459, 0.7914], ["O", 0.8418, 0.6459, 0.7474], ["Si", 0.6625, 0.66, 0.9535], ["O", 0.1868, 0.993, 0.814], ["Ca", 0.3296, 0.1179, 0.7188], ["O", 0.4889, 0.8543, 0.6867], ["Si", 0.0974, 0.5248, 0.7871], ["Ca", 0.4465, 0.0386, 0.8854], ["Ca", 0.2006, 0.4213, 0.6754], ["O", 0.9432, 0.2956, 0.6742], ["O", 0.0364, 0.0113, 0.9599], ["O", 0.8203, 0.4107, 0.899], ["O", 0.8778, 0.0571, 0.6573], ["O", 0.5152, 0.5284, 0.9636], ["Si", 0.644, 0.0654, 0.9432], ["O", 0.553, 0.3093, 0.7267], ["O", 0.033, 0.5124, 0.6217], ["O", 0.8562, 0.0503, 0.7704], ["Si", 0.0891, 0.43, 0.9399], ["Si", 0.7931, 0.938, 0.7983], ["O", 0.7769, 0.1392, 0.963], ["O", 0.2516, 0.2431, 0.6791], ["O", 0.809, 0.1757, 0.8779], ["O", 0.7391, 0.5255, 0.6655], ["Ca", 0.8751, 0.5673, 0.9311], ["O", 0.6594, 0.9316, 0.7321], ["O", 0.971, 0.3046, 0.9205], ["Ca", 0.4257, 0.4781, 0.9149], ["Si", 0.5594, 0.9672, 0.7111], ["Ca", 0.1728, 0.8565, 0.7751], ["Si", 0.0809, 0.8275, 0.8832], ["O", 0.542, 0.5103, 0.6265], ["O", 0.3614, 0.2097, 0.7663], ["O", 0.202, 0.5589, 0.713], ["O", 0.415, 0.349, 0.8267], ["O", 0.3643, 0.8694, 0.9177], ["O", 0.6589, 0.3425, 0.6232], ["Si", 0.5246, 0.255, 0.9426], ["Si", 0.2388, 0.5623, 0.7451], ["O", 0.6813, 0.8105, 0.9636], ["O", 0.855, 0.3316, 0.7253], ["O", 0.5609, 0.4738, 0.7686], ["O", 0.8746, 0.6684, 0.6248], ["O", 0.1926, 0.5448, 0.9155], ["Si", 0.9015, 0.3306, 0.8919], ["Si", 0.3476, 0.8276, 0.9492], ["O", 0.6711, 0.6568, 0.9202], ["O", 0.6228, 0.2807, 0.7805], ["O", 0.4543, 0.2925, 0.9178], ["O", 0.5186, 0.0755, 0.8373], ["Ca", 0.488, 0.7901, 0.6441], ["O", 0.5821, 0.1549, 0.9278], ["Si", 0.6132, 0.4331, 0.643], ["O", 0.1384, 0.4238, 0.7676], ["Ca", 0.8634, 0.9177, 0.9295], ["O", 0.5062, 0.9599, 0.9636], ["O", 0.4284, 0.5798, 0.8229], ["O", 0.9721, 0.7938, 0.9089], ["Ca", 0.2491, 0.7921, 0.6941], ["O", 0.819, 0.2006, 0.623], ["O", 0.6839, 0.1159, 0.6948], ["Ca", 0.7499, 0.7025, 0.8738], ["Si", 0.9375, 0.2121, 0.6439], ["O", 0.2202, 0.9752, 0.8876], ["O", 0.0145, 0.4994, 0.9591], ["O", 0.3377, 0.0548, 0.6736], ["Ca", 0.3442, 0.4103, 0.7853], ["O", 0.702, 0.8472, 0.6242], ["O", 0.0372, 0.4294, 0.8717], ["O", 0.1726, 0.3745, 0.9589], ["O", 0.7016, 0.7865, 0.7865], ["Ca", 0.7787, 0.5623, 0.7937], ["Si", 0.1311, 0.655, 0.6382], ["Si", 0.735, 0.0103, 0.8851], ["O", 0.6728, 0.5779, 0.833], ["Ca", 0.2052, 0.0106, 0.9349], ["O", 0.9231, 0.9581, 0.8177], ["Si", 0.5289, 0.3178, 0.7596], ["Si", 0.3328, 0.1879, 0.6596], ["O", 0.1913, 0.5748, 0.8152], ["Si", 0.5641, 0.961, 0.8336], ["O", 0.1067, 0.8743, 0.7315], ["O", 0.5036, 0.311, 0.6639], ["O", 0.0938, 0.2929, 0.6299], ["O", 0.212, 0.7958, 0.6197], ["O", 0.2528, 0.6399, 0.6548]]}, "structure_after_r2scan": {"lattice_angstrom": [[9.567, 5.524, 0.0], [-9.567, 5.524, 0.0], [0.0, 0.0, 47.877]], "sites_fractional": [["Ga", 0.9962, 0.4974, 0.5848], ["Ga", 0.168, 0.8316, 0.5851], ["Ga", 0.9988, 0.9975, 0.5838], ["Ga", 0.1484, 0.3219, 0.591], ["Ga", 0.3259, 0.6633, 0.5791], ["Ga", 0.3285, 0.1677, 0.5882], ["Ga", 0.5048, 0.5003, 0.588], ["Ga", 0.6724, 0.8351, 0.5858], ["Ga", 0.4961, 0.9978, 0.5874], ["Ga", 0.6644, 0.3334, 0.5853], ["Ga", 0.8389, 0.668, 0.5881], ["Ga", 0.8249, 0.1677, 0.5851], ["N", 0.1619, 0.6626, 0.5696], ["N", 0.3324, 0.0031, 0.5733], ["N", 0.1642, 0.1697, 0.5735], ["N", 0.3272, 0.4926, 0.5771], ["N", 0.4993, 0.8287, 0.5731], ["N", 0.4955, 0.3326, 0.573], ["N", 0.6695, 0.6668, 0.5734], ["N", 0.8314, 0.0033, 0.5719], ["N", 0.6594, 0.1651, 0.572], ["N", 0.8311, 0.4994, 0.5724], ["N", 0.002, 0.8314, 0.5719], ["N", 0.9966, 0.3309, 0.5724], ["Ga", 0.1644, 0.6663, 0.53], ["Ga", 0.3336, 0.0014, 0.5326], ["Ga", 0.1671, 0.1678, 0.5326], ["Ga", 0.3322, 0.496, 0.5325], ["Ga", 0.5019, 0.8349, 0.5315], ["Ga", 0.4991, 0.3325, 0.5324], ["Ga", 0.6679, 0.6666, 0.5326], ["Ga", 0.8332, 0.001, 0.5316], ["Ga", 0.6658, 0.1668, 0.5318], ["Ga", 0.8329, 0.5004, 0.532], ["Ga", 0.9999, 0.8322, 0.5317], ["Ga", 0.0002, 0.333, 0.5321], ["N", 0.0, 0.5, 0.5184], ["N", 0.1667, 0.8333, 0.5184], ["N", 0.0, 0.0, 0.5184], ["N", 0.1667, 0.3333, 0.5184], ["N", 0.3333, 0.6667, 0.5184], ["N", 0.3333, 0.1667, 0.5184], ["N", 0.5, 0.5, 0.5184], ["N", 0.6667, 0.8333, 0.5184], ["N", 0.5, 0.0, 0.5184], ["N", 0.6667, 0.3333, 0.5184], ["N", 0.8333, 0.6667, 0.5184], ["N", 0.8333, 0.1667, 0.5184], ["Ga", 0.0, 0.5, 0.4775], ["Ga", 0.1667, 0.8333, 0.4775], ["Ga", 0.0, 0.0, 0.4775], ["Ga", 0.1667, 0.3333, 0.4775], ["Ga", 0.3333, 0.6667, 0.4775], ["Ga", 0.3333, 0.1667, 0.4775], ["Ga", 0.5, 0.5, 0.4775], ["Ga", 0.6667, 0.8333, 0.4775], ["Ga", 0.5, 0.0, 0.4775], ["Ga", 0.6667, 0.3333, 0.4775], ["Ga", 0.8333, 0.6667, 0.4775], ["Ga", 0.8333, 0.1667, 0.4775], ["N", 0.1667, 0.6667, 0.4642], ["N", 0.3333, 1.0, 0.4642], ["N", 0.1667, 0.1667, 0.4642], ["N", 0.3333, 0.5, 0.4642], ["N", 0.5, 0.8333, 0.4642], ["N", 0.5, 0.3333, 0.4642], ["N", 0.6667, 0.6667, 0.4642], ["N", 0.8333, 1.0, 0.4642], ["N", 0.6667, 0.1667, 0.4642], ["N", 0.8333, 0.5, 0.4642], ["N", 0.0, 0.8333, 0.4642], ["N", 1.0, 0.3333, 0.4642], ["Ga", 0.1667, 0.6667, 0.4233], ["Ga", 0.3333, 1.0, 0.4233], ["Ga", 0.1667, 0.1667, 0.4233], ["Ga", 0.3333, 0.5, 0.4233], ["Ga", 0.5, 0.8333, 0.4233], ["Ga", 0.5, 0.3333, 0.4233], ["Ga", 0.6667, 0.6667, 0.4233], ["Ga", 0.8333, 1.0, 0.4233], ["Ga", 0.6667, 0.1667, 0.4233], ["Ga", 0.8333, 0.5, 0.4233], ["Ga", 0.0, 0.8333, 0.4233], ["Ga", 1.0, 0.3333, 0.4233], ["N", 0.0, 0.5, 0.4099], ["N", 0.1667, 0.8333, 0.4099], ["N", 0.0, 0.0, 0.4099], ["N", 0.1667, 0.3333, 0.4099], ["N", 0.3333, 0.6667, 0.4099], ["N", 0.3333, 0.1667, 0.4099], ["N", 0.5, 0.5, 0.4099], ["N", 0.6667, 0.8333, 0.4099], ["N", 0.5, 0.0, 0.4099], ["N", 0.6667, 0.3333, 0.4099], ["N", 0.8333, 0.6667, 0.4099], ["N", 0.8333, 0.1667, 0.4099], ["Ga", 0.0, 0.5, 0.369], ["Ga", 0.1667, 0.8333, 0.369], ["Ga", 0.0, 0.0, 0.369], ["Ga", 0.1667, 0.3333, 0.369], ["Ga", 0.3333, 0.6667, 0.369], ["Ga", 0.3333, 0.1667, 0.369], ["Ga", 0.5, 0.5, 0.369], ["Ga", 0.6667, 0.8333, 0.369], ["Ga", 0.5, 0.0, 0.369], ["Ga", 0.6667, 0.3333, 0.369], ["Ga", 0.8333, 0.6667, 0.369], ["Ga", 0.8333, 0.1667, 0.369], ["N", 0.1667, 0.6667, 0.3557], ["N", 0.3333, 1.0, 0.3557], ["N", 0.1667, 0.1667, 0.3557], ["N", 0.3333, 0.5, 0.3557], ["N", 0.5, 0.8333, 0.3557], ["N", 0.5, 0.3333, 0.3557], ["N", 0.6667, 0.6667, 0.3557], ["N", 0.8333, 1.0, 0.3557], ["N", 0.6667, 0.1667, 0.3557], ["N", 0.8333, 0.5, 0.3557], ["N", 0.0, 0.8333, 0.3557], ["N", 1.0, 0.3333, 0.3557], ["H", 0.3333, 1.0, 0.3344], ["H", 0.1667, 0.1667, 0.3344], ["H", 0.3333, 0.5, 0.3344], ["H", 0.5, 0.8333, 0.3344], ["H", 0.6667, 0.6667, 0.3344], ["H", 0.6667, 0.1667, 0.3344], ["H", 0.8333, 0.5, 0.3344], ["H", 0.0, 0.8333, 0.3344], ["H", 1.0, 0.3333, 0.3344], ["Ga", 0.0036, 0.4999, 0.9984], ["Ga", 0.1721, 0.8329, 0.0006], ["Ga", 0.008, 0.004, 0.9971], ["Ga", 0.1677, 0.3371, 0.9971], ["Ga", 0.3369, 0.6677, 1.0], ["Ga", 0.3421, 0.1684, 0.0002], ["Ga", 0.5001, 0.5019, 0.0018], ["Ga", 0.671, 0.8345, 0.0016], ["Ga", 0.5021, 0.9991, 0.0031], ["Ga", 0.6682, 0.34, 0.9994], ["Ga", 0.8355, 0.6694, 0.0025], ["Ga", 0.8282, 0.1643, 0.9998], ["N", 0.1676, 0.6642, 0.0134], ["N", 0.3358, 1.0, 0.0145], ["N", 0.1743, 0.1733, 0.0114], ["N", 0.3317, 0.4999, 0.0131], ["N", 0.5039, 0.8331, 0.0146], ["N", 0.5026, 0.3371, 0.0141], ["N", 0.6679, 0.6672, 0.0155], ["N", 0.8396, 0.003, 0.0127], ["N", 0.6653, 0.1711, 0.0136], ["N", 0.8386, 0.5013, 0.0127], ["N", 0.0061, 0.8364, 0.0129], ["N", 0.9986, 0.3308, 0.0119], ["Ga", 0.1664, 0.666, 0.054], ["Ga", 0.3333, 0.0001, 0.0548], ["Ga", 0.1676, 0.1681, 0.053], ["Ga", 0.3324, 0.4996, 0.0539], ["Ga", 0.5003, 0.8325, 0.0548], ["Ga", 0.5004, 0.3337, 0.0544], ["Ga", 0.6665, 0.6667, 0.0552], ["Ga", 0.835, 0.0007, 0.0537], ["Ga", 0.6668, 0.1679, 0.0544], ["Ga", 0.8344, 0.4997, 0.0539], ["Ga", 0.0013, 0.8347, 0.0539], ["Ga", 0.0002, 0.3331, 0.0533], ["N", 0.0, 0.5, 0.0676], ["N", 0.1667, 0.8333, 0.0676], ["N", 0.0, 0.0, 0.0676], ["N", 0.1667, 0.3333, 0.0676], ["N", 0.3333, 0.6667, 0.0676], ["N", 0.3333, 0.1667, 0.0676], ["N", 0.5, 0.5, 0.0676], ["N", 0.6667, 0.8333, 0.0676], ["N", 0.5, 0.0, 0.0676], ["N", 0.6667, 0.3333, 0.0676], ["N", 0.8333, 0.6667, 0.0676], ["N", 0.8333, 0.1667, 0.0676], ["Ga", 0.0, 0.5, 0.1085], ["Ga", 0.1667, 0.8333, 0.1085], ["Ga", 0.0, 0.0, 0.1085], ["Ga", 0.1667, 0.3333, 0.1085], ["Ga", 0.3333, 0.6667, 0.1085], ["Ga", 0.3333, 0.1667, 0.1085], ["Ga", 0.5, 0.5, 0.1085], ["Ga", 0.6667, 0.8333, 0.1085], ["Ga", 0.5, 0.0, 0.1085], ["Ga", 0.6667, 0.3333, 0.1085], ["Ga", 0.8333, 0.6667, 0.1085], ["Ga", 0.8333, 0.1667, 0.1085], ["N", 0.1667, 0.6667, 0.1219], ["N", 0.3333, 1.0, 0.1219], ["N", 0.1667, 0.1667, 0.1219], ["N", 0.3333, 0.5, 0.1219], ["N", 0.5, 0.8333, 0.1219], ["N", 0.5, 0.3333, 0.1219], ["N", 0.6667, 0.6667, 0.1219], ["N", 0.8333, 1.0, 0.1219], ["N", 0.6667, 0.1667, 0.1219], ["N", 0.8333, 0.5, 0.1219], ["N", 0.0, 0.8333, 0.1219], ["N", 1.0, 0.3333, 0.1219], ["Ga", 0.1667, 0.6667, 0.1627], ["Ga", 0.3333, 1.0, 0.1627], ["Ga", 0.1667, 0.1667, 0.1627], ["Ga", 0.3333, 0.5, 0.1627], ["Ga", 0.5, 0.8333, 0.1627], ["Ga", 0.5, 0.3333, 0.1627], ["Ga", 0.6667, 0.6667, 0.1627], ["Ga", 0.8333, 1.0, 0.1627], ["Ga", 0.6667, 0.1667, 0.1627], ["Ga", 0.8333, 0.5, 0.1627], ["Ga", 0.0, 0.8333, 0.1627], ["Ga", 1.0, 0.3333, 0.1627], ["N", 0.0, 0.5, 0.1761], ["N", 0.1667, 0.8333, 0.1761], ["N", 0.0, 0.0, 0.1761], ["N", 0.1667, 0.3333, 0.1761], ["N", 0.3333, 0.6667, 0.1761], ["N", 0.3333, 0.1667, 0.1761], ["N", 0.5, 0.5, 0.1761], ["N", 0.6667, 0.8333, 0.1761], ["N", 0.5, 0.0, 0.1761], ["N", 0.6667, 0.3333, 0.1761], ["N", 0.8333, 0.6667, 0.1761], ["N", 0.8333, 0.1667, 0.1761], ["Ga", 0.0, 0.5, 0.217], ["Ga", 0.1667, 0.8333, 0.217], ["Ga", 0.0, 0.0, 0.217], ["Ga", 0.1667, 0.3333, 0.217], ["Ga", 0.3333, 0.6667, 0.217], ["Ga", 0.3333, 0.1667, 0.217], ["Ga", 0.5, 0.5, 0.217], ["Ga", 0.6667, 0.8333, 0.217], ["Ga", 0.5, 0.0, 0.217], ["Ga", 0.6667, 0.3333, 0.217], ["Ga", 0.8333, 0.6667, 0.217], ["Ga", 0.8333, 0.1667, 0.217], ["N", 0.1667, 0.6667, 0.2304], ["N", 0.3333, 1.0, 0.2304], ["N", 0.1667, 0.1667, 0.2304], ["N", 0.3333, 0.5, 0.2304], ["N", 0.5, 0.8333, 0.2304], ["N", 0.5, 0.3333, 0.2304], ["N", 0.6667, 0.6667, 0.2304], ["N", 0.8333, 1.0, 0.2304], ["N", 0.6667, 0.1667, 0.2304], ["N", 0.8333, 0.5, 0.2304], ["N", 0.0, 0.8333, 0.2304], ["N", 1.0, 0.3333, 0.2304], ["H", 0.3333, 1.0, 0.2517], ["H", 0.1667, 0.1667, 0.2517], ["H", 0.3333, 0.5, 0.2517], ["H", 0.5, 0.8333, 0.2517], ["H", 0.6667, 0.6667, 0.2517], ["H", 0.6667, 0.1667, 0.2517], ["H", 0.8333, 0.5, 0.2517], ["H", 0.0, 0.8333, 0.2517], ["H", 1.0, 0.3333, 0.2517], ["O", 0.2937, 0.6408, 0.8647], ["Si", 0.9278, 0.7801, 0.7268], ["O", 0.4258, 0.8197, 0.8228], ["O", 0.1793, 0.6664, 0.7638], ["Si", 0.8846, 0.6859, 0.6602], ["Ca", 0.7534, 0.4725, 0.7125], ["Si", 0.3325, 0.6568, 0.8318], ["O", 0.0988, 0.6909, 0.8832], ["Si", 0.1534, 0.58, 0.8835], ["O", 0.849, 0.8771, 0.7284], ["O", 0.3129, 0.1821, 0.6258], ["Si", 0.8417, 0.2279, 0.7033], ["O", 0.6773, 0.9906, 0.9179], ["Si", 0.0297, 0.8949, 0.8213], ["O", 0.9834, 0.9784, 0.6208], ["O", 0.8257, 0.9402, 0.8838], ["Si", 0.8505, 0.9204, 0.6407], ["Ca", 0.8057, 0.2652, 0.7715], ["Ca", 0.6093, 0.675, 0.7491], ["Si", 0.5016, 0.507, 0.8402], ["O", 0.9012, 0.1365, 0.7187], ["O", 0.8052, 0.6643, 0.9646], ["O", 0.342, 0.6904, 0.962], ["O", 0.3896, 0.1578, 0.9633], ["O", 0.4234, 0.9802, 0.7276], ["O", 0.592, 0.9283, 0.8661], ["O", 0.0415, 0.6897, 0.6617], ["O", 0.2191, 0.8449, 0.9628], ["Si", 0.8166, 0.9975, 0.7376], ["Ca", 0.5651, 0.1413, 0.6536], ["O", 0.9887, 0.772, 0.7989], ["O", 0.8487, 0.8142, 0.6635], ["O", 0.5105, 0.9797, 0.624], ["O", 0.7015, 0.9994, 0.8147], ["O", 0.3787, 0.5859, 0.7527], ["O", 0.6578, 0.363, 0.9612], ["O", 0.905, 0.6976, 0.6976], ["Ca", 0.4163, 0.1701, 0.8136], ["O", 0.996, 0.826, 0.8535], ["O", 0.4966, 0.5397, 0.8727], ["O", 0.928, 0.4741, 0.7912], ["O", 0.8235, 0.6486, 0.7464], ["Si", 0.6632, 0.6616, 0.9533], ["O", 0.1923, 0.0013, 0.8152], ["Ca", 0.3198, 0.1244, 0.7186], ["O", 0.4787, 0.8613, 0.6873], ["Si", 0.0898, 0.538, 0.7873], ["Ca", 0.4464, 0.0386, 0.8853], ["Ca", 0.1923, 0.4243, 0.6758], ["O", 0.9342, 0.2957, 0.6742], ["O", 0.0353, 0.0096, 0.9599], ["O", 0.8168, 0.4106, 0.8991], ["O", 0.8724, 0.0578, 0.6578], ["O", 0.5159, 0.5301, 0.9634], ["Si", 0.6419, 0.0661, 0.9431], ["O", 0.5397, 0.315, 0.7268], ["O", 0.0308, 0.5141, 0.6218], ["O", 0.8513, 0.0501, 0.7703], ["Si", 0.0847, 0.429, 0.9397], ["Si", 0.794, 0.9394, 0.7983], ["O", 0.7753, 0.1383, 0.9629], ["O", 0.2468, 0.2486, 0.679], ["O", 0.8038, 0.1765, 0.8775], ["O", 0.7359, 0.5291, 0.6654], ["Ca", 0.8749, 0.5714, 0.9301], ["O", 0.6477, 0.9362, 0.733], ["O", 0.9679, 0.3034, 0.9201], ["Ca", 0.4255, 0.4825, 0.9149], ["Si", 0.5483, 0.9727, 0.7121], ["Ca", 0.1857, 0.8786, 0.774], ["Si", 0.0787, 0.8298, 0.8825], ["O", 0.5401, 0.5127, 0.6262], ["O", 0.3527, 0.2071, 0.767], ["O", 0.1919, 0.5608, 0.7135], ["O", 0.4103, 0.3519, 0.8277], ["O", 0.3629, 0.8675, 0.9175], ["O", 0.6539, 0.3423, 0.6235], ["Si", 0.5231, 0.2565, 0.9424], ["Si", 0.2287, 0.5637, 0.7456], ["O", 0.6812, 0.8115, 0.9635], ["O", 0.8484, 0.3406, 0.7247], ["O", 0.5502, 0.4718, 0.7703], ["O", 0.8714, 0.6713, 0.6249], ["O", 0.1871, 0.5446, 0.9154], ["Si", 0.8975, 0.3309, 0.8917], ["Si", 0.347, 0.8272, 0.9491], ["O", 0.6724, 0.66, 0.92], ["O", 0.6156, 0.2769, 0.7793], ["O", 0.4591, 0.3009, 0.9176], ["O", 0.5231, 0.0793, 0.8379], ["Ca", 0.484, 0.7948, 0.645], ["O", 0.5795, 0.1553, 0.9277], ["Si", 0.6103, 0.4356, 0.643], ["O", 0.1233, 0.4294, 0.7682], ["Ca", 0.8619, 0.9209, 0.9296], ["O", 0.5044, 0.9605, 0.9635], ["O", 0.4157, 0.5781, 0.8228], ["O", 0.9731, 0.8016, 0.9087], ["Ca", 0.2367, 0.7905, 0.6953], ["O", 0.8151, 0.2, 0.6227], ["O", 0.6731, 0.1212, 0.6958], ["Ca", 0.7454, 0.7069, 0.8733], ["Si", 0.9321, 0.2124, 0.6441], ["O", 0.2207, 0.9752, 0.8869], ["O", 0.0101, 0.498, 0.9589], ["O", 0.332, 0.0603, 0.6736], ["Ca", 0.3306, 0.4039, 0.7861], ["O", 0.6977, 0.8486, 0.6245], ["O", 0.0328, 0.4295, 0.8715], ["O", 0.1683, 0.3739, 0.9588], ["O", 0.7064, 0.7867, 0.7867], ["Ca", 0.7778, 0.5798, 0.7936], ["Si", 0.1294, 0.6567, 0.6382], ["Si", 0.7335, 0.012, 0.8851], ["O", 0.6662, 0.5858, 0.8328], ["Ca", 0.1998, 0.004, 0.9343], ["O", 0.9276, 0.9654, 0.8172], ["Si", 0.5198, 0.318, 0.7601], ["Si", 0.3284, 0.1937, 0.6596], ["O", 0.184, 0.5861, 0.8153], ["Si", 0.5642, 0.9618, 0.8338], ["O", 0.0948, 0.8786, 0.7323], ["O", 0.4994, 0.3164, 0.6642], ["O", 0.0888, 0.293, 0.6302], ["O", 0.2123, 0.7959, 0.6194], ["O", 0.2493, 0.641, 0.6553]]}, "definitions": "The barrier for holes is the channel's valence edge less the insulator's, and that for electrons is the insulator's conduction edge less the channel's. By our own rule, the glass's valence edge passes over one filled level for every 20 anions, which in oxides usually puts it 0.2 to 0.7 eV under the highest, and with nitrogen can put it further. Its conduction edge passes over up to as many empty levels that are spread over fewer than ten atoms.", "run_times": ["r²SCAN and HSE06 on the channel's crystal (4 atoms): 11 s on 16 vCPUs (Intel Xeon).", "melt, quench and vibrations of the glass with PET-MAD, 6 runs (117 atoms): 1,856 to 2,880 s each on 4 vCPUs (AMD EPYC).", "r²SCAN relaxation of the glass in the DFT code, 6 runs (117 atoms): 149 to 402 s each on 16 vCPUs (AMD EPYC).", "levels of the glass in the DFT code, once with HSE06 and twice with dielectric-dependent PBE0, 6 runs (117 atoms): 276 to 575 s each on 16 vCPUs (AMD EPYC).", "melt and quench of the insulator on the channel with PET-MAD, 10 runs (294 atoms): 819 to 5,974 s each on 16 vCPUs (AMD EPYC, Intel Xeon).", "r²SCAN relaxation of the stack in the DFT code, 10 runs (384 atoms): 336 to 819 s each on 16 vCPUs (AMD EPYC, Intel Xeon)."]}